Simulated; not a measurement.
{"formula": "C14H20O4", "space_group": "P-1", "property": "spin–orbit splittings at the band edges", "method": {"name": "r²SCAN with spin–orbit coupling", "program": "dft", "known_error": "In our tests on 11 semiconductors with no atom heavier than tellurium, r²SCAN's split-off energies were typically 5% under the measured ones (in Carrier and Wei, arXiv:cond-mat/0403409), while its gaps are usually too narrow, and its spin splittings have had only one test against measurement (Sakano et al., arXiv:1205.3005)."}, "notes": ["The bands, and so the gap, were made self-consistent with spin–orbit coupling, with no atom moved.", "The crystal has an inversion, which with time reversal keeps every level twofold, so no band's spins are split.", "Coordinates of k are in the reciprocal axes of the conventional cell.", "The remaining notes are on the crystal's structure and ground state.", "In a crystal of molecules, the gap in r²SCAN+rVV10 was typically 35 to 45% narrower than by G₀W₀ in our tests."], "values": {"r²SCAN_gap_without_the_coupling_eV": 4.64, "r²SCAN_gap_with_the_coupling_eV": 4.64, "valence_top_at": "zone-boundary point k = (0, 0, 0.5)", "conduction_bottom_at": "Γ", "valence_spin_splitting_meV": 0, "valence_spin_splitting_coefficient_α_eV_Å": 0, "conduction_spin_splitting_meV": 0, "conduction_spin_splitting_coefficient_α_eV_Å": 0}, "structure": {"cell": {"a": 6.252, "b": 6.316, "c": 16.377, "alpha": 92.85, "beta": 96.32, "gamma": 118.29}, "sites": [["C", "2i", 0.005, 0.0577, 0.3699], ["C", "2i", 0.033, 0.9515, 0.7246], ["C", "2i", 0.0959, 0.2962, 0.1135], ["C", "2i", 0.1018, 0.8854, 0.3955], ["C", "2i", 0.1641, 0.1035, 0.1462], ["C", "2i", 0.1904, 0.3164, 0.4076], ["C", "2i", 0.2119, 0.1239, 0.2425], ["C", "2i", 0.3071, 0.9496, 0.2697], ["C", "2i", 0.3385, 0.4981, 0.096], ["C", "2i", 0.3462, 0.9609, 0.3641], ["C", "2i", 0.3996, 0.3817, 0.282], ["C", "2i", 0.4012, 0.1701, 0.1097], ["C", "2i", 0.4358, 0.3914, 0.3766], ["C", "2i", 0.4676, 0.7808, 0.5978], ["H", "2i", 0.0052, 0.1696, 0.9397], ["H", "2i", 0.032, 0.3006, 0.6305], ["H", "2i", 0.0194, 0.3627, 0.1588], ["H", "2i", 0.1058, 0.8302, 0.7421], ["H", "2i", 0.1212, 0.4408, 0.3906], ["H", "2i", 0.1261, 0.8893, 0.463], ["H", "2i", 0.168, 0.1337, 0.7532], ["H", "2i", 0.1713, 0.9972, 0.6083], ["H", "2i", 0.1728, 0.766, 0.2418], ["H", "2i", 0.238, 0.8711, 0.9466], ["H", "2i", 0.2164, 0.3278, 0.4752], ["H", "2i", 0.3161, 0.5718, 0.0392], ["H", "2i", 0.2903, 0.7257, 0.6188], ["H", "2i", 0.3366, 0.5105, 0.2649], ["H", "2i", 0.4356, 0.6449, 0.146], ["H", "2i", 0.4159, 0.837, 0.3815], ["H", "2i", 0.4368, 0.7719, 0.5301], ["H", "2i", 0.4236, 0.5609, 0.7402], ["H", "2i", 0.4313, 0.423, 0.5969], ["H", "2i", 0.4792, 0.9952, 0.2464], ["O", "2i", 0.0139, 0.1356, 0.8815], ["O", "2i", 0.0715, 0.7974, 0.961], ["O", "2i", 0.4935, 0.3879, 0.0842], ["O", "2i", 0.5018, 0.9557, 0.8981]], "relaxed_in": "r²SCAN+rVV10", "starting_structure": "a measured one from the Crystallography Open Database"}, "ground_state": {"method": "r²SCAN+rVV10", "program": "dft", "energy_above_hull_meV_per_atom": 126, "magnetic_order": "none"}, "notes_on_the_results": {"notes": ["Without the coupling, neither edge is a threefold level that lies clear of the other bands, so no split-off energy is given."]}, "run_times": {"this_property": ["r²SCAN single point, 2 runs (76 atoms): 10 s (24 k-points) and 21 s (72 k-points) on 16 vCPUs (AMD EPYC).", "r²SCAN single point with band energies, 2 runs (76 atoms, 24 k-points): 13 s (bands at 14 k-points) and 14 s (bands at 74 k-points) on 16 vCPUs (AMD EPYC).", "r²SCAN+SOC single point with band energies (76 atoms, 24 k-points, with a search for the band edges over many further k-points): 50 s on 16 vCPUs (Intel Xeon).", "Together these used 29 vCPU-minutes."]}}